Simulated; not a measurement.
{"formula": "Sr2Rh2Sn3", "space_group": "C2/m", "property": "optical response and colour of a metal", "method": {"name": "r²SCAN", "program": "dft", "known_error": "In our tests on 21 metals, its reflectance near 633 nm missed the measured one by 4 percentage points in the median, but by 19 to 28 in copper, TiN and AuAl₂, and in an earlier test by 38 in VN."}, "notes": ["The spectrum is that of independent particles, without local fields or spin–orbit coupling. The free electrons' damping isn't calculated, but taken as 0.1 eV. The transitions between bands are smeared by 0.1 eV, and their lifetimes, which would smooth peaks and dips, are left out.", "A reflectance is a flat surface's at normal incidence, and the colour is that of its mirror reflection in daylight. They and ε are means over polarisations. The film is free-standing and has that mean ε, and the sunlight is AM1.5G. The sphere is far smaller than the wavelength, and a value for a range is a mean over photon energy.", "The lowest plasmon is taken as the first energy at which ε₁ rises through zero with an ε₂ under 2, or under 5 if that zero is sharp. The strongest peak of energy loss can lie far higher. Over 8 eV ε₁ often grazes zero, so the plasmon can be many eV wide, and another zero could have counted. Its energy hasn't been tested against measurement."], "values": {"unscreened_plasma_energy_of_free_electrons_eV": 3.53, "least_unscreened_plasma_energy_over_polarisations_eV": 3.12, "polarisation_of_plasmon_and_onset": "in the direction in which the crystal conducts best", "lowest_plasmon_eV": 12.7, "interband_onset_eV": null, "reflectance_percent": {"450 nm": 45, "550 nm": 45, "633 nm": 45, "650 nm": 46}, "permittivity_at_633_nm": {"ε1": 2.5, "ε2": 14}, "interband_ε2": {"0.5 eV": 50, "0.75 eV": 28, "1 eV": 16, "1.25 eV": 15, "1.5 eV": 13, "2 eV": 14, "3 eV": 12, "5 eV": 6.9}, "colour_CIELAB": {"L*": 73, "a*": 1, "b*": -1, "C*": 1}, "sunlight_absorbed_by_an_opaque_piece_percent": 49, "daylight_through_a_10_nm_film_percent": 32, "width_of_hyperbolic_range_eV": 0.0, "absorption_of_a_small_sphere_in_water_um2_per_um3": {"400 to 700 nm": 18, "700 to 1350 nm": 8.2}, "mean_interband_ε2_from_800_to_2500_nm": 22}, "structure": {"cell": {"a": 11.43, "b": 4.342, "c": 7.865, "beta": 118.38}, "sites": [["Sr", "4i", 0.3575, 0, 0.2244], ["Rh", "4i", 0.3751, 0, 0.7884], ["Sn", "2a", 0, 0, 0], ["Sn", "4i", 0.1421, 0, 0.4471]], "relaxed_in": "r²SCAN", "starting_structure": "a calculated one from the Alexandria database"}, "ground_state": {"method": "r²SCAN", "program": "dft", "energy_above_hull_meV_per_atom": 69, "magnetic_order": "none"}, "notes_on_the_results": {"notes": ["The free electrons' plasma energy is 3.53 eV (4.1 along b, 3.3 at 43° from c and 3.1 at 15° from a). The plasmon is given for light polarised in the direction in which the crystal conducts best. That polarisation's ε₁ first rises through zero at 1.46 eV, but with an ε₂ of 14 that is too damped to count as a plasmon. The lowest zero that is sharp, or has little loss, is the plasmon at 12.70 eV.", "For light polarised in the direction in which the crystal conducts best, the ε₂ of the transitions between bands is already over 1 at 0.3 eV, the lowest energy that is looked at, so no onset is given. A clear window, in which it stays under 1 just above the plasmon, is looked for only where the plasmon lies under 5 eV.", "At 633 nm, by axis, ε is −0.22 + 12i at 10° from a, 1.1 + 17i along b and 6.6 + 13i nearly perpendicular to the ab plane. Depending on the polarisation, the reflectance runs from 41 to 50%, a contrast of 8 points by the unrounded values.", "The absorption of a small sphere of it in water has no strong, clear peak between 0.5 and 5 eV, but rises to 63 μm² per μm³ by 5 eV. The sphere's plasmon needs ε₁ near −3.5 and a small ε₂.", "From 2.11 eV to 5.17 eV, ε₁ is negative for one polarisation and positive for another, and that is the widest of several such stretches. But to count as hyperbolic it has to be larger in size than ε₂ in both, and no such range is 0.05 eV wide. Within that stretch it comes nearest at 3.73 eV, where ε is −2.8 + 9.2i at 56° from c and 2.1 + 7.0i at 28° from a."]}, "run_times": {"this_property": ["r²SCAN single point with independent-particle optics (7 atoms, 400 k-points, 200-point k-mesh for the optics, 118 bands, k·p interpolation between the k-points): 1.9 min on 4 vCPUs (AMD EPYC)."]}}